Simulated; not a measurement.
{"formula": "CuRhGeS4", "space_group": "Imma", "property": "refractive index and optical absorption", "method": {"name": "r²SCAN by independent particles, moved to HSE06's gap, without excitons, local fields, phonons or spin–orbit coupling", "program": "dft", "known_error": "In our tests on 54 crystals with direct gaps over 1.2 eV, it missed the refractive index measured below the gap by 3% on average, while Abbe numbers were about a quarter too high, and absorption near the edge was often only half the measured."}, "notes": ["The onsets share the error of HSE06's gap. In our tests on 13 compounds of Ru, Rh or Os without moments, to which it gave under 2.3 eV, HSE06's gap was always wider than the measured one, by 0.35 eV on average.", "Coordinates of k are in the reciprocal axes of the conventional cell.", "The remaining notes are on the crystal's structure and ground state.", "r²SCAN puts Cu's and Ag's filled d levels too high, so such a compound's gap is typically 0.6 to 1.1 eV too narrow, and can close."], "caution": "Some of these results are doubtful; see the notes after them.", "values": {"refractive_index_at_long_wavelengths": 3.38, "electronic_permittivity": 11.4, "refractive_index_at_589_nm": 4.09, "refractive_index_at_589_nm_by_polarisation": {"along a": 4.12, "along b": 4.21, "along c": 3.93}, "birefringence_at_long_wavelengths": 0.029, "birefringence_at_589_nm": 0.282, "abbe_number": null, "onset_of_direct_absorption_at_1_per_μm_eV": 1.36, "onset_above_band_gap_eV": 0.14, "onset_of_direct_absorption_at_10_per_μm_eV": 2.07, "direct_absorption_at_589_nm_per_μm": 10, "efficiency_of_an_ideal_solar_cell_0.5_μm_thick_by_direct_absorption_percent": 28.4}, "structure": {"cell": {"a": 6.99, "b": 7.059, "c": 9.795}, "sites": [["Cu", "4e", 0, 0.25, 0.6199], ["Rh", "4a", 0, 0, 0], ["Ge", "4c", 0.25, 0.25, 0.25], ["S", "8h", 0, 0.0109, 0.2413], ["S", "8i", 0.2271, 0.25, 0.0079]], "relaxed_in": "r²SCAN", "starting_structure": "a calculated one from the Alexandria database"}, "ground_state": {"method": "r²SCAN", "program": "dft", "energy_above_hull_meV_per_atom": 0, "magnetic_order": "none"}, "notes_on_the_results": {"notes": ["Every transition is moved up by 0.54 eV, which makes the least direct gap 1.29 eV, as in HSE06. The band gap in HSE06 is 1.22 eV, and without phonons nothing is absorbed between the two.", "The transition across r²SCAN's least direct gap, at a point near k = (0, 0, 0.08), is forbidden or nearly so: its Kane energy 2|p|²/m is under 0.01 eV. The first transition at that point whose mean Kane energy is 1 eV or more lies 0.56 eV higher.", "Some polarisation reaches 1 per μm at 1.31 eV, and at 1.65 eV all of them do, a spread of 0.34 eV. By axis, it is first reached at 1.37 eV along a, 1.65 eV along b and 1.31 eV along c.", "Up to 8 eV, the mean ε₂, smoothed, has peaks of 15 at 3.2 eV and 10 at 5.5 eV.", "Light of 589 nm lies above the direct gap, so the index there is the real part of a complex one, which we haven't tested and which can change fast with the wavelength. The mean index rises by 0.0666 from 656 to 486 nm, for an Abbe number of 46.5, which doesn't count, since the crystal absorbs at or near those wavelengths.", "Sunlight (AM1.5G) offers 38.9 mA/cm² above the band gap of 1.22 eV, of which a film 500 nm thick on a mirror, with no reflection at its front, absorbs 33.4 by direct transitions. With only the radiative loss of a perfect absorber with that gap, a film's efficiency would be 28.4%."]}, "run_times": {"this_property": ["HSE06 single point with band energies (14 atoms, 4×4×4 k-mesh, bands at 3 k-points): 41 s on 16 vCPUs (AMD EPYC).", "r²SCAN single point with independent-particle optics, 2 runs (14 atoms, 5×5×5 k-mesh): 18 s (1 k-point for the optics, 30 empty bands) and 4.5 min (59 empty bands) on 4 vCPUs (AMD EPYC).", "Together these used 30 vCPU-minutes."]}}